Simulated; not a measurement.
{"formula": "SrWN3", "space_group": "C2/m", "property": "band gap", "method": {"name": "HSE06, without phonons or spin–orbit coupling, but for the values that name the coupling", "program": "dft", "known_error": "In our tests on 150 semiconductors to which it gave 1 to 4 eV, HSE06 missed the measured gap by 0.3 eV on average, and was up to about 1 eV too narrow in ionic ones."}, "notes": ["The change that spin–orbit coupling makes to the gap is from HSE06 made self-consistent with it.", "Coordinates of k are in the reciprocal axes of the conventional cell."], "values": {"band_gap_eV": 2.18, "gap_type": "indirect", "valence_top_at": "zone-boundary point k = (0.5, 0.5, −0.5)", "conduction_bottom_at": "zone-boundary point k = (0.5, 0.5, 0)", "least_direct_gap_eV": 2.3, "least_direct_gap_at": "zone-boundary point k = (0.5, 0.5, 0)", "band_gap_with_spin_orbit_eV": 2.19, "least_direct_gap_with_spin_orbit_eV": 2.31}, "structure": {"cell": {"a": 12.266, "b": 3.813, "c": 6.681, "beta": 103.6}, "sites": [["Sr", "4i", 0.1171, 0, 0.3356], ["W", "4i", 0.348, 0, 0.1301], ["N", "4i", 0.1796, 0, 0.9758], ["N", "4i", 0.3458, 0, 0.3947], ["N", "4i", 0.5022, 0, 0.1067]], "relaxed_in": "r²SCAN", "starting_structure": "a calculated one from the Alexandria database"}, "ground_state": {"method": "r²SCAN", "program": "dft", "energy_above_hull_meV_per_atom": 71, "band_gap_eV": 1.57, "band_gap_with_spin_orbit_eV": 1.57, "magnetic_order": "none"}, "notes_on_the_results": {"notes": ["The remaining notes are on the crystal's structure and ground state.", "Another structure of this formula, one from the Materials Project in space group P1, lies 20 meV per atom below the crystal."]}, "run_times": {"this_property": ["HSE06 single point with band energies, 2 runs (10 atoms): 9 s (30 k-points, bands at 2 k-points) and 16 s (72 k-points, bands at 3 k-points) on 16 vCPUs (AMD EPYC).", "HSE06+SOC single point with band energies (10 atoms, 30 k-points, bands at 2 k-points): 48 s on 16 vCPUs (AMD EPYC).", "Together these used 19 vCPU-minutes."]}}